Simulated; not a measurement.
{"formula": "BaHo2CuO5", "space_group": "Pnma", "property": "the electronic and static permittivities, Born charges and optical vibrations at Γ", "method": {"name": "the dielectric response, starting from the crystal as relaxed in r²SCAN0", "program": "our DFT code", "run_in": "r²SCAN, with HSE06's ε∞", "as_run": ["A magnet's response isn't set up here in r²SCAN0, so the crystal was relaxed again in r²SCAN. Its cell is then 1.3% larger, and its gap on the k-mesh is 1.59 eV."], "in_general": "Perturbation theory gives the electronic permittivity and, except in most magnets, the Born charges. Where it can't take the ground state's functional, another stands in. Harmonic vibrations give the ions' part. Against measurements, r²SCAN's electronic permittivity was typically 5% off (HSE06's 2%), at worst 31% high or 66% low, and the top frequency 3%. Across 120 crystals, r²SCAN's static permittivity was typically 4% off below 20, and 21% above. Our DFT code gives the electrons' response and force constants. A repeat uses VASP. Our own scripts take slopes where runs give only forces or Berry phases, impose symmetry and sum rules, find the modes, and apply Gonze and Lee's formulas.", "caveats": ["Our DFT code calculated the vibrations at Γ and the Born charges in r²SCAN, from the forces and the Berry phases with atoms moved, for the relaxed crystal, in its magnetic order and averaged over that order's domains. Perturbation theory here doesn't take that functional with spin, so the electronic permittivity is HSE06's, on the same structure. In our tests HSE06's electronic permittivity was 5% below the measured one in MnO, and 7 to 25% below PBEsol+U's in four oxides.", "Our PAW files hold the 4f electrons of Ho in the core, as those of a trivalent ion, so its 4f moments and levels are left out unless a method treats that shell by name."]}, "notes": ["A magnet's response isn't set up here in r²SCAN0, so the crystal was relaxed again in r²SCAN. Its cell is then 1.3% larger, and its gap on the k-mesh is 1.59 eV.", "Our DFT code calculated the vibrations at Γ and the Born charges in r²SCAN, from the forces and the Berry phases with atoms moved, for the relaxed crystal, in its magnetic order and averaged over that order's domains. Perturbation theory here doesn't take that functional with spin, so the electronic permittivity is HSE06's, on the same structure. In our tests HSE06's electronic permittivity was 5% below the measured one in MnO, and 7 to 25% below PBEsol+U's in four oxides."], "structure": {"cell": {"a": 12.057, "b": 5.611, "c": 7.067}, "sites": [["Ba", "4c", 0.0958, 0.25, 0.0695], ["Ho", "4c", 0.2116, 0.25, 0.6165], ["Ho", "4c", 0.4261, 0.25, 0.8966], ["Cu", "4c", 0.3401, 0.25, 0.2866], ["O", "4c", 0.3992, 0.25, 0.5814], ["O", "8d", 0.0679, 0.5067, 0.6643], ["O", "8d", 0.2278, 0.0043, 0.3566]], "relaxed_in": "r²SCAN0", "starting_structure": "a measured one from the Crystallography Open Database"}, "values": {"electronic_permittivity": "4.2 (in HSE06, on the structure from r²SCAN)", "static_permittivity": 17.1, "refractive_index": "2.05 (in HSE06, on the structure from r²SCAN)", "birefringence": "0.056 (in HSE06, on the structure from r²SCAN)", "lowest_optical_vibration_at_Γ_in_cm⁻¹": "65 (in r²SCAN)", "highest_vibration_at_Γ_without_the_longitudinal_shift_in_cm⁻¹": "612 (in r²SCAN)", "highest_vibration_at_Γ_with_the_longitudinal_shift_in_cm⁻¹": 618}, "notes_on_the_results": {"notes": ["Electronic permittivity ε∞, with the ions held: 4.29 along a, 4.25 along b and 4.06 along c, with a mean of 4.20. Well below the gap and above the vibrations, the mean gives a refractive index of 2.050, and the birefringence is 0.056.", "Born charges in e, as means over directions, with their range over an element's sites: Ba +2.80, Ho +3.68 to +4.07, Cu +1.62, O −2.62 to −2.37.", "Static permittivity, with the ions free and the cell held: 16.1 along a, 17.0 along b and 18.1 along c, with a mean of 17.1. Of the 12.9 that the ions add to the mean, 2.14 comes from the vibration at 270 cm⁻¹ (kinetic energy 76% O and 18% Ho), 1.51 from that at 206 cm⁻¹ (42% O, 36% Cu and 22% Ho) and 1.17 from that at 297 cm⁻¹ (83% O). The lowest vibration that adds 0.1 or more is at 95 cm⁻¹ (54% Ba and 41% Ho), and adds 0.16. The polar vibrations' mean frequency, weighted by what each adds and taken over inverse squares, is 172 cm⁻¹.", "Optical vibrations at Γ, without the longitudinal shift, run from 65 to 612 cm⁻¹, and number 105. The lowest one's kinetic energy is 57% Ba and 34% Ho, and the highest one's 100% O. With the field that a long polar wave brings, the highest frequency in any direction is 618 cm⁻¹.", "For comparison, the crystal was relaxed again and calculated wholly in PBEsol, with a U of 7 eV on Cu. Its volume there is 1.4% smaller. That gives a mean electronic permittivity of 5.24 and a static one of 19.1, with the lowest vibration at 62 cm⁻¹."]}, "run_times": {"this_calculation": ["Our DFT code, r²SCAN single point, 2 runs (72 atoms, spin-polarised): 21 s (12 k-points) and 3.1 min (48 k-points) on 16 vCPUs.", "Our DFT code, r²SCAN relaxation (72 atoms, 12 k-points, spin-polarised, 6 steps): 3.2 min on 16 vCPUs (Intel Xeon).", "Our DFT code, r²SCAN single point with band energies, 3 runs (72 atoms, 48 k-points, spin-polarised): from 2.2 min (bands at 24 k-points) to 3.0 min (bands at 55 k-points) on 16 vCPUs (Intel Xeon), summing to 7.6 min.", "Our DFT code, r²SCAN finite-difference Γ-point phonons with their ground state (72 atoms, 16 k-points, spin-polarised): 5.0 h on 16 vCPUs (AMD EPYC).", "Our DFT code, r²SCAN single point with Berry-phase polarisation, 55 runs (72 atoms, 48 k-points, spin-polarised): 10 to 74 min each on 16 vCPUs, summing to 32 h.", "Our DFT code, HSE06 single point (72 atoms, 6 k-points, spin-polarised): 3.8 h on 16 vCPUs (AMD EPYC).", "Our DFT code, HSE06 DFPT permittivity and Born charges with their ground state (72 atoms, 6 k-points, spin-polarised): 9.9 h on 32 vCPUs (AMD EPYC).", "Our DFT code, PBEsol+U single point, 3 runs (72 atoms, spin-polarised): from 76 s (12 k-points) to 4.8 min (48 k-points) on 16 vCPUs (Intel Xeon), summing to 7.3 min.", "Our DFT code, PBEsol+U search for the lowest filling of the orbitals (72 atoms, 4 k-points, spin-polarised, light settings): 42 s on 4 vCPUs (AMD EPYC).", "Our DFT code, PBEsol+U relaxation (72 atoms, 12 k-points, spin-polarised, 9 steps): 5.0 min on 16 vCPUs (AMD EPYC).", "Our DFT code, PBEsol+U single point with band energies (72 atoms, 48 k-points, bands at 56 k-points, spin-polarised): 5.0 min on 32 vCPUs (Intel Xeon).", "Our DFT code, PBEsol+U single point with band energies, 2 runs (72 atoms, 48 k-points, spin-polarised): 3.8 min (bands at 23 k-points) and 9.2 min (bands at 31 k-points) on 16 vCPUs (AMD EPYC).", "Our DFT code, PBEsol+U DFPT Γ-point phonons, permittivity and Born charges with their ground state (72 atoms, 16 k-points, 128-point k-mesh for the field's response in a reduced basis, spin-polarised): 4.6 h on 32 vCPUs (AMD EPYC).", "Together these used 1128 vCPU-hours."]}}